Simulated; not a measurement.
{"material": "amorphous As₂₂Te₇₈", "family": "infrared chalcogenide glasses", "design": {"base": "Te", "second": "As", "second_percent": 22, "third": null, "third_percent": 0, "fourth": null, "fourth_percent": 0}, "nominal_atomic_percent": {"As": 22.0, "Te": 78.0}, "method": "One cell of this glass. A learned potential (a NEP) made a melt of about 100 atoms at 1400 K. The DFT code then cooled it on r²SCAN+rVV10's own forces, from 1200 to 300 K at 14 K/ps under 0.3 GPa, at Γ, with large-core PAW datasets, a cutoff of 300 eV, a smearing of 0.15 eV, steps of 12 fs and a loose convergence of the electrons. It then relaxed the atoms and the volume at 0 K, with its usual datasets. One cell's values scatter about the glass's. The load was chosen to bring six trial glasses near their measured densities when a learned potential cooled them. So fast a quench leaves more disorder than a real glass has, and the composition may really crystallise or unmix. The DFT code calculated the cells in r²SCAN+rVV10 at Γ, without spin. A cell counts as relaxed if no force is over 0.15 eV/Å. A learned potential proposes how the ions follow a strain or a field, and directions in which it slides are pinned. That can leave one cell's modulus a fifth too high. The moduli are Voigt's averages, an upper bound. Neighbours are counted within 0.4 Å of the sum of their covalent radii but not across four-membered rings, and their means are over the atoms. The mean bond length averages each kind of bond's median. The formation energy is from the elements' crystals, in the same build and at the same cutoff but on their own k-meshes, with no correction. The electrons' responses are plain r²SCAN's. ε∞ and the Born charges are by perturbation theory, on a shifted 2×2×2 mesh. The spectrum is the DFT code's, of independent electrons on a 2×2×2 mesh, with the empty bands raised by HSE06's shift. Tauc's line is fitted where α is 100,000 to 400,000 per cm. The index is at 1550 nm, from that spectrum alone. The index leaves out the defects' absorption, below the Tauc gap or under 0.25 eV in r²SCAN. From that cut up to the foot of the range of Tauc's fit, or to 0.2 eV above the cut if that is higher, ε₂ is capped by a curve of Tauc's form, (1 − cut/E)², which is scaled to meet the spectrum there, so that ε₂ falls to zero with no step. That shape is a choice. The cut, and the share of ε₂ that the cap keeps, are the whole glass's. A nearly gapless cell's index can be a fifth from the others'. In plain r²SCAN this cell's gap is 0.78 eV at Γ, but 0.62 eV on the spectrum's mesh, so a gap at Γ overstates its band gap.", "check_against_measurements": "None of these values has been checked against measurements.", "atoms_in_the_cell": {"As": 22, "Te": 78}, "density_g_per_cm3": 5.411, "youngs_modulus_gpa": null, "mean_coordination": 2.24, "mean_bond_length_angstrom": 2.705, "formation_energy_ev_per_atom": 0.119, "static_dielectric_constant": 22.061, "refractive_index": 4.01, "tauc_gap_ev": 0.854, "bulk_modulus_gpa": null, "shear_modulus_gpa": null, "electronic_dielectric_constant": 14.375, "hse06_gap_between_levels_at_gamma_ev": 1.094, "failures": [], "structure_relaxed_by_dft": {"cubic_cell_side_angstrom": 15.27, "positions_angstrom": {"As": [[12.018, 13.934, 1.942], [12.944, 9.746, 7.647], [14.933, 12.244, 13.848], [13.271, 11.737, 2.224], [1.152, 14.043, 7.693], [4.873, 10.713, 0.057], [13.864, 6.865, 10.074], [12.679, 1.623, 11.422], [4.702, 12.698, 1.496], [13.802, 7.982, 14.887], [6.222, 1.091, 7.588], [10.109, 1.123, 14.184], [3.352, 8.983, 2.916], [6.377, 11.513, 13.524], [10.45, 0.635, 11.77], [7.446, 10.898, 7.047], [2.323, 3.414, 12.637], [6.499, 5.155, 14.781], [11.522, 11.797, 7.689], [14.146, 9.326, 10.684], [0.718, 1.187, 13.278], [1.783, 0.746, 0.188]], "Te": [[2.348, 14.993, 11.897], [10.7, 0.369, 8.091], [8.175, 13.166, 10.492], [13.126, 9.402, 5.053], [4.164, 1.935, 15.174], [0.969, 3.986, 10.504], [0.287, 10.121, 8.324], [7.511, 11.606, 4.536], [3.881, 8.743, 7.973], [6.677, 8.066, 4.669], [3.265, 5.793, 13.414], [2.318, 5.859, 0.83], [11.445, 3.402, 5.555], [7.896, 13.927, 1.597], [10.235, 10.659, 4.284], [14.215, 5.677, 13.69], [2.118, 1.424, 5.345], [0.765, 8.292, 12.21], [0.787, 12.49, 9.723], [0.133, 6.598, 7.968], [0.517, 2.713, 1.368], [9.1, 9.667, 10.221], [5.57, 7.225, 0.864], [11.229, 11.465, 10.299], [9.028, 5.211, 0.186], [10.046, 12.214, 1.376], [4.574, 2.332, 11.658], [3.343, 11.552, 3.452], [8.936, 2.701, 12.477], [7.086, 14.0, 14.213], [4.569, 12.047, 9.08], [5.268, 0.286, 3.652], [5.261, 5.74, 4.542], [10.027, 6.947, 10.406], [12.246, 2.489, 9.008], [14.281, 5.229, 4.686], [12.158, 2.656, 14.832], [10.637, 1.746, 3.496], [8.281, 2.443, 8.574], [11.833, 6.529, 8.402], [8.528, 4.606, 2.807], [5.842, 5.239, 7.202], [13.214, 5.166, 2.174], [11.702, 4.625, 12.898], [4.814, 8.728, 12.34], [4.336, 2.977, 7.593], [15.211, 2.126, 6.851], [9.234, 6.837, 4.199], [13.942, 14.68, 14.156], [7.223, 6.161, 12.464], [1.193, 0.983, 9.196], [13.086, 14.062, 8.209], [2.675, 10.259, 11.608], [11.511, 14.536, 4.461], [1.024, 14.671, 3.717], [14.397, 11.897, 4.601], [3.169, 12.597, 14.621], [12.172, 8.911, 13.036], [8.959, 4.337, 6.518], [12.38, 11.522, 14.017], [7.736, 8.93, 1.242], [5.571, 14.092, 10.785], [8.32, 13.295, 7.739], [0.414, 11.956, 1.099], [13.338, 14.336, 11.117], [5.457, 4.817, 10.703], [1.53, 8.554, 1.005], [5.908, 8.315, 9.733], [1.762, 5.785, 4.513], [4.444, 2.695, 2.496], [12.023, 7.57, 1.563], [9.725, 9.503, 6.86], [8.342, 9.78, 13.979], [14.21, 1.002, 2.898], [2.54, 6.165, 9.282], [3.722, 13.673, 7.065], [1.872, 8.496, 5.061], [7.304, 1.225, 5.192]]}}, "notes_on_the_results": {"why_null": "Values of youngs_modulus_gpa, bulk_modulus_gpa and shear_modulus_gpa that aren't known to be sound are left out."}, "run_times": ["melt and quench on a learned NEP in LAMMPS, and an anneal on PET-MAD-S 1.6, of which only 4 hot melts are used here, 6 runs (100 atoms): 1,071 to 1,144 s each on 4 vCPUs (AMD EPYC).", "r²SCAN+rVV10 dynamics in the DFT code, for one of a quench's four stages, 16 runs (100 atoms): 166 to 213 s each on one H100.", "r²SCAN+rVV10 relaxation, 4 runs (100 atoms): 363 to 588 s each on 8 vCPUs (AMD EPYC, Intel Xeon).", "r²SCAN optical spectrum and HSE06 levels in the DFT code, 4 runs (100 atoms): 188 to 357 s each on 16 vCPUs (AMD EPYC, Intel Xeon).", "r²SCAN+rVV10 elastic constants in the DFT code, with the ions' moves proposed by the learned potential PET-MAD-S 1.6, 4 runs (100 atoms): 230 to 603 s each on 16 vCPUs (AMD EPYC, Intel Xeon).", "r²SCAN response to a field in the DFT code, 4 runs (100 atoms): 24 to 40 s each on one H100.", "r²SCAN+rVV10 force constants in the DFT code, along moves proposed by the learned potential PET-MAD-S 1.6, 4 runs (100 atoms): 198 to 295 s each on 16 vCPUs (AMD EPYC, Intel Xeon)."]}